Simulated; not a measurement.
{"formula": "Au5Ga2Al2", "space_group": "P-1", "property": "electric field gradients and quadrupole couplings", "method": {"name": "r²SCAN", "program": "dft", "known_error": "These runs use's own PAW data, which differ from the ground state's."}, "notes": ["The gradients are for atoms at rest. Vzz is the tensor's principal value of largest size. A coupling is the size of eQVzz/h, for the isotope's tabulated quadrupole moment Q (Stone, IAEA, INDC(NDS)-0833, 2021). A site's number counts its element's sites in the structure's order.", "Spin–orbit coupling is left out, which can move the gradients at and beside Au. In our tests it moved some heavy elements' by next to nothing, and Bi's in Bi₂Se₃ by over half."], "caution": "Some of these results are doubtful; see the notes after them.", "structure": {"cell": {"a": 4.492, "b": 5.162, "c": 7.11, "alpha": 79.41, "beta": 77.56, "gamma": 85.32}, "sites": [["Au", "1a", 0, 0, 0], ["Au", "2i", 0.3071, 0.7794, 0.5465], ["Au", "2i", 0.4933, 0.6693, 0.1419], ["Ga", "2i", 0.2577, 0.2061, 0.2363], ["Al", "2i", 0.0956, 0.3013, 0.6551]], "relaxed_in": "r²SCAN", "starting_structure": "a calculated one from the Alexandria database"}, "values": {"sites": {"Au1": {"Vzz_1e21_V_per_m2": 24.0, "asymmetry": 0.5, "Vzz_axis": "at 74° to its shortest bond (to Al)", "isotope": "197Au", "quadrupole_coupling_size_MHz": 318, "highest_NQR_line_MHz": 165}, "Au2": {"Vzz_1e21_V_per_m2": -21.2, "asymmetry": 0.49, "Vzz_axis": "at 33° to its shortest bond (to Al)", "isotope": "197Au", "quadrupole_coupling_size_MHz": 281, "highest_NQR_line_MHz": 146}, "Au3": {"Vzz_1e21_V_per_m2": -9.65, "asymmetry": 0.77, "Vzz_axis": "towards a neighbouring Au", "isotope": "197Au", "quadrupole_coupling_size_MHz": 128, "highest_NQR_line_MHz": 69.8}, "Ga": {"Vzz_1e21_V_per_m2": 6.69, "asymmetry": 0.26, "isotope": "69Ga", "quadrupole_coupling_size_MHz": 27.6, "highest_NQR_line_MHz": 14.0}, "Al": {"Vzz_1e21_V_per_m2": 2.28, "asymmetry": 0.43, "isotope": "27Al", "quadrupole_coupling_size_MHz": 8.09, "highest_NQR_line_MHz": 2.35}}}, "ground_state": {"method": "r²SCAN", "program": "dft", "energy_above_hull_meV_per_atom": 67, "magnetic_order": "none"}, "notes_on_the_results": {"notes": ["By Löwdin's projections in the DFT code, Au1's d orbitals hold 9.64 electrons, and dxy + dx²−y² − (dxz + dyz)/2 − dz² is −0.10, with z along the axis of Vzz; Au2's d orbitals hold 9.59 electrons, and dxy + dx²−y² − (dxz + dyz)/2 − dz² is +0.06, with z along the axis of Vzz; Au3's d orbitals hold 9.64 electrons, and dxy + dx²−y² − (dxz + dyz)/2 − dz² is +0.05, with z along the axis of Vzz. These counts move charge from anions to cations, so they compare only between sites with like neighbours, and to about 0.03 electron. A positive imbalance makes Vzz more positive, but uneven p orbitals, which aren't counted, often outweigh it.", "The gradient at Au1, Au2 and Au3 is less sure than the known error says. Those of linear gold(I) were 11 to 38% too small, and those of square-planar gold(III) up to 1.9 mm/s off, most of all where the measured one is near zero.", "At Ga and Al, a coarser mesh of k-points may change the gradient by up to a quarter, or by 0.04 × 10²¹ V/m² where it is small."]}, "run_times": {"this_property": ["r²SCAN single point with electric field gradients (9 atoms, 2,808 k-points): 68 s on 16 vCPUs (Intel Xeon).", "r²SCAN single point with electric field gradients on a coarser k-mesh as a check (9 atoms, 1,232 k-points): 72 s on 16 vCPUs (Intel Xeon).", "r²SCAN single point (9 atoms, 600 k-points): 24 s on 16 vCPUs (AMD EPYC).", "Together these used 44 vCPU-minutes."]}}